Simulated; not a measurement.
{"formula": "Tl2Ni3S4", "space_group": "Fmmm", "property": "effective masses", "method": {"name": "r²SCAN without spin–orbit coupling or phonons, as the bare bands' conductivity masses, averaged over each edge's carriers at 300 K", "program": "The DFT code and BoltzTraP2 26.3.1"}, "notes": ["A carrier's mass is the harmonic mean over directions.", "The distance to the next band is the least at one k-point, among the states within 0.1 eV of the edge.", "Spin–orbit coupling on its heavy atoms can change the masses markedly.", "Values are capped at 50 mₑ. A heavier mass is only rough, and the interpolation's noise can make it far too light.", "Coordinates of k are in the reciprocal axes of the conventional cell."], "caution": "Some of these results are doubtful; see the notes after them.", "values": {"electron_mass_mₑ": 0.63, "electron_masses_by_direction_mₑ": {"along a": 0.4, "along c": 0.71, "along b": 1.2}, "electron_density_of_states_mass_mₑ": 0.71, "effective_density_of_conduction_states_at_300_K_per_cm3": 1.5e+19, "conduction_bottom_at": "Γ", "distance_to_the_next_conduction_band_eV": 0.41, "hole_mass_mₑ": 3.0, "hole_masses_by_direction_mₑ": {"along b": 2.0, "along a": 2.1, "along c": "over 50"}, "hole_density_of_states_mass_mₑ": 6.3, "effective_density_of_valence_states_at_300_K_per_cm3": 4e+20, "valence_top_at": "near k = (0.67, 0, 0)", "distance_to_the_next_valence_band_eV": 0.18}, "structure": {"cell": {"a": 5.798, "b": 9.986, "c": 12.916}, "sites": [["Tl", "8i", 0, 0, 0.3477], ["Ni", "4a", 0, 0, 0], ["Ni", "8e", 0.25, 0.25, 0], ["S", "16m", 0, 0.1666, 0.1112]], "relaxed_in": "r²SCAN", "starting_structure": "a calculated one, made by putting other elements into a structure from the Materials Project or the Crystallography Open Database and relaxing it with the learned potential PET-OMat"}, "ground_state": {"method": "r²SCAN", "program": "dft", "energy_above_hull_meV_per_atom": 0, "magnetic_order": "none"}, "notes_on_the_results": {"notes": ["Holes, whose edge lies at a point near k = (0.67, 0, 0): 2.03 mₑ along b, 2.07 along a and 57 along c, with a harmonic mean of 3.02. Their density-of-states mass, with all bands and valleys, is 6.30 mₑ. At the edge's own wavevector, the next band lies 0.41 eV lower. Among the states within 0.1 eV of the edge, that vertical distance falls to about 0.18 eV.", "The gap of these bands, 0.59 eV, is well under HSE06's with spin–orbit coupling, 1.28, but HSE06 can overstate the gaps of such compounds, so either may be the nearer.", "The remaining notes are on the crystal's structure and ground state.", "Without spin–orbit coupling, a narrow gap in r²SCAN of a compound of Sb, Te, Hg or Tl can be too wide as well as too narrow."], "on_the_method": {"known_error": "We have no test on bands as narrow as its holes', whose masses depend strongly on the functional, and whose real carriers often hop as small polarons."}}, "run_times": {"this_property": ["r²SCAN single point with band energies (9 atoms, 135 k-points, bands at 64 k-points): 18 s on 4 vCPUs (Intel Xeon).", "r²SCAN single point with band energies, 4 runs (9 atoms, 135 k-points): from 9 s (bands at 255 k-points) to 11 s (bands at 320 k-points) on 16 vCPUs (AMD EPYC), summing to 40 s.", "BoltzTraP2, band interpolation and Boltzmann transport (9 atoms, 5 bands, 536 irreducible k-points): 7 s on 4 vCPUs (Intel Xeon).", "Together these used 12 vCPU-minutes."]}}